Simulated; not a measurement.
{"formula": "Cu3NbTe3Se", "space_group": "R3m", "property": "surface energy and band edges", "of": {"face": "(1 0 -1 1)", "terminations": ["half a plane of Cu, with Te at 1.35 Å beneath it as cut", "half a plane of Cu, with 2 Te at 1.41 Å beneath it as cut"]}, "method": {"name": "r²SCAN+rVV10 on a slab, with HSE06 for the band edges that are marked so", "program": "dft", "known_error": "In our tests on ten faces, ionisation energies were on average 0.4 eV off in HSE06 and 0.8 in r²SCAN, and up to 1.1 and 1.7 too low (MgO), and seven faces' affinities 0.3 and 0.4 eV off on average, and up to 0.9 and 1.2; the surface energy is untested."}, "notes": ["The cut leaves half of one plane on each side, and a face that ends in a whole plane can have very different values.", "The slab's two sides differ, so its energy and stress are their means, and any pair of numbers is in the order of the terminations.", "The slab is bare and stoichiometric. A learned potential (PET-OMat) chose its cut and starting positions, from which r²SCAN+rVV10 relaxed it, with its middle held. A reconstruction may have been missed.", "The values leave out spin–orbit coupling.", "The remaining notes are on the crystal's structure and ground state.", "r²SCAN+rVV10 puts Cu's and Ag's filled d levels too high, so such a compound's gap is typically 0.6 to 1.1 eV too narrow, and can close."], "caution": "Some of these results are doubtful; see the notes after them.", "values": {"mean_surface_energy_J_per_m2": 0.57, "ionisation_energy_eV": [4.54, 4.35], "electron_affinity_eV": [3.52, 3.33], "ionisation_energy_hse06_eV": [4.76, 4.57], "electron_affinity_hse06_eV": [3.29, 3.1], "mean_tensile_surface_stress_averaged_over_directions_N_per_m": 0.0, "outer_atoms_move_out_from_slab_middle_A": [{"Cu": -0.35}, {"Cu": -0.35}]}, "structure": {"cell": {"a": 8.211, "c": 10.215}, "sites": [["Cu", "9b", 0.1641, 0.8359, 0], ["Nb", "3a", 0, 0, 0.1675], ["Te", "9b", 0.1757, 0.8243, 0.2538], ["Se", "3a", 0, 0, 0.9278]], "relaxed_in": "r²SCAN+rVV10", "starting_structure": "a calculated one from the Open Quantum Materials Database", "slab": {"atoms": 64, "thickness_A": 23.3, "surface_cell": {"a": 8.21, "b": 8.3, "gamma": 90.0}}}, "ground_state": {"method": "r²SCAN+rVV10", "program": "dft", "energy_above_hull_meV_per_atom": 2, "magnetic_order": "none"}, "notes_on_the_results": {"notes": ["The cut breaks 4.4 Cu–Te (2.58 to 2.60 Å) and 1.5 Cu–Se (2.45 Å) bonds per nm², besides 2.9 Cu–Nb (2.89 to 2.94 Å) contacts, for the two new faces together.", "Another cut of this face, which the learned potential puts about as low or lower, wasn't calculated to the end or failed a check."]}, "run_times": {"this_property": ["The learned potential PET-OMat, first guess at the structure, which DFT may not use (8 atoms): 10 s on 4 vCPUs (AMD EPYC).", "The learned potential PET-OMat, screening and relaxations of candidate slabs, 3 runs (at most 128 atoms): from 44 s (1 face) to 4.8 min (12 faces) on 16 vCPUs (AMD EPYC), summing to 6.8 min.", "r²SCAN+rVV10 single point, 15 runs: from 14 s (48 atoms, 4 k-points, cell with vacuum) to 3.4 min (32 atoms, 100 k-points, cell with vacuum) on 16 vCPUs, summing to 16 min.", "r²SCAN+rVV10 single point, 6 runs: from 18 s (8 atoms, 72 k-points) to 46 s (24 atoms, 9 k-points, cell with vacuum) on 4 vCPUs (Intel Xeon), summing to 3.1 min.", "r²SCAN+rVV10 relaxation in a fixed cell, 7 runs (cell with vacuum): from 22 s (24 atoms, 4 k-points, 5 steps) to 2.5 min (64 atoms, 4 k-points, 6 steps) on 16 vCPUs (Intel Xeon), summing to 6.8 min.", "r²SCAN+rVV10 single point with band energies, 3 runs (cell with vacuum): from 57 s (40 atoms, 12 k-points, bands at 29 k-points) to 6.1 min (64 atoms, 16 k-points, bands at 16 k-points) on 16 vCPUs, summing to 8.3 min.", "r²SCAN+rVV10 single point with band energies, 2 runs (8 atoms, bands at 1 k-point): 10 s (32 k-points) and 16 s (108 k-points) on 4 vCPUs (Intel Xeon).", "HSE06 single point with band energies (8 atoms, 108 k-points, bands at 3 k-points): 56 s on 16 vCPUs (AMD EPYC).", "HSE06 single point, 3 runs (cell with vacuum): from 2.1 min (24 atoms, 9 k-points) to 3.5 min (48 atoms, 4 k-points) on 16 vCPUs (Intel Xeon), summing to 8.1 min.", "Together these used 13 vCPU-hours.", "These runs were for 4 cuts of its faces together."]}}